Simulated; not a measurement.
{"formula": "K3SbO3", "space_group": "P2_13", "property": "electric field gradients and quadrupole couplings", "method": {"name": "r²SCAN", "program": "dft", "known_error": "In our tests on 74 crystals, 83 quadrupole couplings of various elements lay typically 10% from the measured ones, and within 25% four times in five, though small ones can be far off."}, "notes": ["The gradients are for atoms at rest. Vzz is the tensor's principal value of largest size. A coupling is the size of eQVzz/h, for the isotope's tabulated quadrupole moment Q (Stone, IAEA, INDC(NDS)-0833, 2021). A site's number counts its element's sites in the structure's order.", "Spin–orbit coupling is left out, which can move the gradients at and beside Sb. In our tests it moved some heavy elements' by next to nothing, and Bi's in Bi₂Se₃ by over half.", "The remaining notes are on the crystal's structure and ground state.", "The gap in r²SCAN is typically 20 to 30% too narrow, by our tests."], "values": {"sites": {"K1": {"Vzz_1e21_V_per_m2": 0.47, "asymmetry": 0.0, "isotope": "39K", "quadrupole_coupling_size_MHz": 0.688, "highest_NQR_line_MHz": 0.344}, "K2": {"Vzz_1e21_V_per_m2": 0.66, "asymmetry": 0.0, "isotope": "39K", "quadrupole_coupling_size_MHz": 0.96, "highest_NQR_line_MHz": 0.48}, "K3": {"Vzz_1e21_V_per_m2": 1.49, "asymmetry": 0.0, "isotope": "39K", "quadrupole_coupling_size_MHz": 2.18, "highest_NQR_line_MHz": 1.09}, "Sb": {"Vzz_1e21_V_per_m2": -28.0, "asymmetry": 0.0, "Vzz_axis": "along ⟨111⟩", "isotope": "121Sb", "quadrupole_coupling_size_MHz": 368, "highest_NQR_line_MHz": 110}, "O": {"Vzz_1e21_V_per_m2": 7.59, "asymmetry": 0.15, "isotope": "17O", "quadrupole_coupling_size_MHz": 4.7, "highest_NQR_line_MHz": 1.4}}}, "structure": {"cell": {"a": 8.36}, "sites": [["K", "4a", 0.0238, 0.0238, 0.0238], ["K", "4a", 0.284, 0.284, 0.284], ["K", "4a", 0.7893, 0.7893, 0.7893], ["Sb", "4a", 0.5141, 0.5141, 0.5141], ["O", "12b", 0.0054, 0.2138, 0.4416]], "relaxed_in": "r²SCAN", "starting_structure": "a measured one from the Crystallography Open Database"}, "ground_state": {"method": "r²SCAN", "program": "dft", "energy_above_hull_meV_per_atom": 0, "magnetic_order": "none"}, "notes_on_the_results": {"notes": ["Among the atoms of Sb, Vzz lies along 4 different directions.", "By Löwdin's projections, Sb's p orbital along the axis of Vzz holds 1.03 electrons, and the two across it 0.63 each on average. These counts move charge from anions to cations, so they compare only between sites with like neighbours, and to about 0.03 electron. In our tests such counts followed large changes of a gradient, but not always those of about 10%.", "The remaining notes are on the crystal's structure and ground state.", "An estimate puts this formula's other structure higher. It rests on a stored DFT result in the DFT code's r²SCAN+rVV10, shifted by a fit to the scale of the DFT code's r²SCAN. Only the shift depends on a structure that a learned potential relaxed."]}, "run_times": {"this_property": ["r²SCAN single point with electric field gradients (28 atoms, 5×5×5 k-mesh): 11 s on 16 vCPUs (AMD EPYC).", "r²SCAN single point (28 atoms, 5×5×5 k-mesh): 15 s on 16 vCPUs (AMD EPYC).", "Together these used 6.9 vCPU-minutes."]}}